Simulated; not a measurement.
{"formula": "Ca4GeBr4", "space_group": "C2/m", "property": "spin–orbit splittings at the band edges", "method": {"name": "r²SCAN with spin–orbit coupling", "program": "dft", "known_error": "In our tests on 11 semiconductors with no atom heavier than tellurium, r²SCAN's split-off energies were typically 5% under the measured ones (in Carrier and Wei, arXiv:cond-mat/0403409), while its gaps are usually too narrow, and its spin splittings have had only one test against measurement (Sakano et al., arXiv:1205.3005)."}, "notes": ["The bands, and so the gap, were made self-consistent with spin–orbit coupling, with no atom moved.", "The crystal has an inversion, which with time reversal keeps every level twofold, so no band's spins are split.", "Coordinates of k are in the reciprocal axes of the conventional cell."], "caution": "The crystal's structure or ground state is in some doubt; see the notes after the results.", "structure": {"cell": {"a": 14.178, "b": 4.286, "c": 10.214, "beta": 119.25}, "sites": [["Ca", "4i", 0.1865, 0, 0.2835], ["Ca", "4i", 0.4152, 0, 0.0985], ["Ge", "2a", 0, 0, 0], ["Br", "4i", 0.197, 0, 0.7966], ["Br", "4i", 0.3857, 0, 0.5834]], "relaxed_in": "r²SCAN+rVV10", "starting_structure": "a guess, made by putting other elements into another crystal's structure, and relaxing or resizing it with learned potentials"}, "values": {"r²SCAN_gap_without_the_coupling_eV": 0.65, "r²SCAN_gap_with_the_coupling_eV": 0.65, "valence_top_at": "Γ", "conduction_bottom_at": "zone-boundary point k = (1, 0, 0)", "valence_spin_splitting_meV": 0, "valence_spin_splitting_coefficient_α_eV_Å": 0, "conduction_spin_splitting_meV": 0, "conduction_spin_splitting_coefficient_α_eV_Å": 0}, "ground_state": {"method": "r²SCAN+rVV10", "program": "dft", "energy_above_hull_meV_per_atom": 0, "magnetic_order": "none"}, "notes_on_the_results": {"notes": ["Without the coupling, neither edge is a threefold level that lies clear of the other bands, so no split-off energy is given.", "The remaining notes are on the crystal's structure and ground state.", "At its size, the gap in r²SCAN+rVV10 is typically 20 to 40% too narrow, by our tests, and can be under half the real one."]}, "run_times": {"this_property": ["r²SCAN single point, 2 runs (9 atoms): 11 s (36 k-points) and 21 s (144 k-points) on 4 vCPUs (Intel Xeon).", "r²SCAN single point with band energies (9 atoms, 108 k-points, bands at 140 k-points): 8 s on 16 vCPUs (AMD EPYC).", "r²SCAN single point with band energies (9 atoms, 108 k-points, bands at 20 k-points): 8 s on 4 vCPUs (AMD EPYC).", "r²SCAN+SOC single point with band energies (9 atoms, 81 k-points, with a search for the band edges over many further k-points): 10 s on 16 vCPUs (AMD EPYC).", "Together these used 7.5 vCPU-minutes."]}}